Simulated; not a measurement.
{"formula": "K2NaAg3(CN)6", "space_group": "P-31m", "property": "spin–orbit splittings at the band edges", "method": {"name": "r²SCAN with spin–orbit coupling", "program": "dft", "known_error": "In our tests on 11 semiconductors with no atom heavier than tellurium, r²SCAN's split-off energies were typically 5% under the measured ones (in Carrier and Wei, arXiv:cond-mat/0403409), while its gaps are usually too narrow, and its spin splittings have had only one test against measurement (Sakano et al., arXiv:1205.3005)."}, "notes": ["The bands, and so the gap, were made self-consistent with spin–orbit coupling, with no atom moved.", "The crystal has an inversion, which with time reversal keeps every level twofold, so no band's spins are split.", "The remaining notes are on the crystal's structure and ground state.", "The gap in r²SCAN is typically 20 to 30% too narrow, by our tests."], "structure": {"cell": {"a": 6.883, "c": 8.684}, "sites": [["K", "2c", "1/3", "2/3", 0], ["Na", "1a", 0, 0, 0], ["Ag", "3g", 0.5, 0, 0.5], ["C", "6k", 0.3642, 0, 0.2908], ["N", "6k", 0.2942, 0, 0.169]], "relaxed_in": "r²SCAN", "starting_structure": "a measured one from the Crystallography Open Database"}, "values": {"r²SCAN_gap_without_the_coupling_eV": 2.82, "r²SCAN_gap_with_the_coupling_eV": 2.78, "valence_top_at": "Γ", "conduction_bottom_at": "Γ", "valence_spin_splitting_meV": 0, "valence_spin_splitting_coefficient_α_eV_Å": 0, "conduction_spin_splitting_meV": 0, "conduction_spin_splitting_coefficient_α_eV_Å": 0}, "ground_state": {"method": "r²SCAN", "program": "dft", "energy_above_hull_meV_per_atom": 208, "magnetic_order": "none"}, "notes_on_the_results": {"notes": ["Without the coupling, neither edge is a threefold level that lies clear of the other bands, so no split-off energy is given."]}, "run_times": {"this_property": ["r²SCAN+SOC single point with band energies (18 atoms, 24 k-points, with a search for the band edges over many further k-points): 15 s on 16 vCPUs (AMD EPYC)."]}}